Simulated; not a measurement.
{"formula": "MgW2O6", "space_group": "Pmn2_1", "property": "dielectric response", "method": {"name": "r²SCAN+U (U = 3 eV on W) finite displacements for the vibrations and the Born charges, by forces and Berry phases, and HSE06 perturbation theory for the electronic permittivity, at 0 K, in its magnetic order", "program": "dft", "known_error": "In our tests of this method on magnetic insulators in which HSE06 gave a value, most of them with a U, the electronic permittivity was typically 5% from the measured one (12 crystals, whose mean errors reached 10%), and the static one typically 7% (15, many measured at room temperature, whose mean errors reached 21%), but no tested crystal had a moment on a 4d or 5d metal."}, "notes": ["The indices and the reflectance, at normal incidence, hold well below the gap and above the vibrations, and the polarisability is by Clausius and Mossotti's relation. A single permittivity is a mean over directions, and the single index and the reflectance follow from the mean electronic permittivity. The principal indices are listed lowest first, and the birefringence is their spread.", "Tensors have x along a and y in the plane of a and b, and a Born tensor is that of the atom at its site's listed position, with a row for each direction of the field. An element's sites are numbered in the structure's order.", "The listed frequencies are harmonic, at Γ and transverse, with each degenerate set given once. Stability away from Γ wasn't calculated.", "The static permittivity is for a cell that keeps its shape, so it leaves out any part from a piezoelectric strain.", "The values leave out spin–orbit coupling.", "The remaining notes are on the crystal's structure and ground state.", "The gap in r²SCAN+U may be too narrow, but a U on Mo or W can also open a gap in a crystal that is really a metal.", "The magnetic orders were compared without spin–orbit coupling, which is strong on W, and can change which is lowest.", "r²SCAN+U can choose the wrong magnetic order, or give one to a crystal that really has none.", "A U can give moments to a compound with one d electron that really has none, as it does the metal SrVO₃, and VO₂, whose ions really pair."], "caution": "Some of these results are doubtful; see the notes after them.", "structure": {"cell": {"a": 7.517, "b": 5.439, "c": 5.093}, "sites": [["Mg", "2a", 0, 0.1779, 0], ["W", "4b", 0.2463, 0.7412, 0.0185], ["O", "2a", 0, 0.2707, 0.387], ["O", "2a", 0, 0.7946, 0.1304], ["O", "4b", 0.1824, 0.4463, 0.8584], ["O", "4b", 0.1914, 0.9839, 0.7499]], "relaxed_in": "r²SCAN+U (U = 3 eV on W)", "starting_structure": "a calculated one from the Alexandria database"}, "values": {"static_permittivity": 32.0, "electronic_permittivity": 9.46, "ionic_permittivity": 22.5, "refractive_index": 3.08, "principal_refractive_indices": [2.914, 3.136, 3.17], "birefringence": 0.256, "reflectance_below_the_gap": 0.259, "electronic_polarisability_Å3_per_formula_unit": 18.3, "static_permittivity_tensor": [[31.4, 0, 0], [0, 30.5, 0], [0, 0, 34.1]], "electronic_permittivity_tensor": [[8.49, 0, 0], [0, 10.0, 0], [0, 0, 9.83]], "born_charges_e": [{"site": "Mg", "mean": 2.31, "tensor": [[2.27, 0, 0], [0, 2.49, -0.31], [0, 0.23, 2.16]]}, {"site": "W", "mean": 7.18, "tensor": [[7.29, -0.08, -1.21], [0.77, 7.77, 0.49], [1.2, 1.45, 6.48]]}, {"site": "O1", "mean": -2.72, "tensor": [[-5.38, 0, 0], [0, -1.25, 0.19], [0, 0.27, -1.52]]}, {"site": "O2", "mean": -2.75, "tensor": [[-5.58, 0, 0], [0, -1.56, -0.14], [0, -0.52, -1.11]]}, {"site": "O3", "mean": -2.38, "tensor": [[-1.34, -0.27, 0.21], [-0.66, -3.59, -1.49], [-0.25, -1.31, -2.21]]}, {"site": "O4", "mean": -3.22, "tensor": [[-1.6, -0.13, 0.27], [-0.17, -4.03, 2.46], [0.46, 2.74, -4.04]]}], "infrared_active_frequencies_cm-1": [81, 148, 156, 174, 193, 198, 205, 246, 247, 263, 266, 268, 275, 277, 287, 294, 308, 311, 327, 342, 353, 378, 405, 413, 415, 422, 439, 446, 448, 458, 489, 544, 585, 592, 621, 692, 693, 858, 864], "permittivity_that_each_adds": [0.18, 0.66, 0.25, 2.7, 0.99, 0.35, 1.36, 2.13, 3.07, 0.21, 1.04, 0.28, 0.8, 0.93, 0.0, 0.03, 0.25, 0.35, 1.35, 0.0, 1.03, 0.53, 0.0, 0.08, 0.42, 0.0, 0.16, 0.02, 0.04, 0.01, 0.06, 1.0, 0.01, 0.79, 1.18, 0.09, 0.17, 0.01, 0.01], "other_optical_frequencies_cm-1": [85, 107, 153, 217, 227, 290, 324, 341, 513, 580, 651, 817], "highest_polar_longitudinal_frequency_cm-1": 866}, "ground_state": {"method": "r²SCAN+U", "program": "dft", "energy_above_hull_meV_per_atom": 133, "magnetic_order": "antiferromagnetic"}, "notes_on_the_results": {"notes": ["Those differ slightly, which adds to the error of any difference between the runs, and can by itself fail a check.", "Perturbation theory here doesn't take r²SCAN with spin, so the electronic permittivity is HSE06's, on the same structure. The field's k-mesh was a little too coarse. So HSE06's response is corrected by half of the change that PBEsol+U shows from that mesh to a converged one, since HSE06's electronic permittivity changed by about that share in our tests. Uncorrected, the mean electronic permittivity is 9.42.", "Of the 22.5 that the ions add to the mean permittivity, 3.07 comes from the vibration at 247 cm⁻¹ (kinetic energy 58% Mg and 38% O), 2.70 from that at 174 cm⁻¹ (52% W, 33% O and 15% Mg) and 2.13 from that at 246 cm⁻¹ (84% O). The lowest vibration that adds 0.1 or more is at 81 cm⁻¹ (87% W and 13% O), and adds 0.18. The polar vibrations' mean frequency, weighted by what each adds and taken over inverse squares, is 238 cm⁻¹.", "The lowest optical vibration's kinetic energy is 87% W and 13% O, and the highest one's 100% O.", "Where the gap without exact exchange is narrow or closed, as it is here, HSE06's electronic permittivity can be far off.", "Whether it has a gap depends on its magnetic state, since it is a metal in at least one other that was tried.", "For comparison, the crystal was relaxed again and calculated wholly in PBEsol, with a U of 6.2 eV on W. Its volume there is 0.3% larger. Its gap on the k-mesh is then 1.52 eV. That gives a mean electronic permittivity of 6.18 and a static one of 25.9, with the lowest vibration at 80 cm⁻¹. That relaxation, and any run in PBEsol with phonons or Berry phases, count in this record's times, but not in its values.", "The remaining notes are on the crystal's structure and ground state.", "Against the structure on which the magnetic orders were first compared, the lowest one's relaxation strains the crystal by up to 1.4% and shifts atoms by up to 0.07 Å."]}, "run_times": {"this_property": ["r²SCAN+U finite-difference Γ-point phonons with their ground state (18 atoms, 96 k-points, spin-polarised): 12 min on 16 vCPUs (AMD EPYC).", "r²SCAN+U single point with Berry-phase polarisation, 31 runs (18 atoms, 280 k-points, spin-polarised): 36 to 77 s each on 16 vCPUs, summing to 28 min.", "HSE06 single point (18 atoms, 36 k-points, spin-polarised): 4.3 min on 16 vCPUs (AMD EPYC).", "HSE06 DFPT permittivity and Born charges with their ground state (18 atoms, 36 k-points, spin-polarised): 44 min on 32 vCPUs (Intel Xeon).", "PBEsol+U single point, 4 runs (18 atoms, spin-polarised): from 14 s (24 k-points, light settings) to 29 s (54 k-points) on 4 vCPUs (AMD EPYC), summing to 85 s.", "PBEsol+U single point (18 atoms, 200 k-points, spin-polarised): 23 s on 16 vCPUs (AMD EPYC).", "PBEsol+U search for the lowest filling of the orbitals, 3 runs (18 atoms, 18 k-points, spin-polarised, light settings): 14 to 85 s each on 4 vCPUs (AMD EPYC), summing to 1.9 min.", "PBEsol+U single point (18 atoms, 200 k-points, spin-polarised): 20 s on 16 vCPUs (AMD EPYC).", "PBEsol+U single point, 2 runs (18 atoms, 24 k-points, spin-polarised, light settings): 12 to 13 s each on 4 vCPUs (AMD EPYC).", "PBEsol+U single point with band energies, 3 runs (18 atoms, 200 k-points, spin-polarised): from 20 s (bands at 20 k-points) to 27 s (bands at 97 k-points) on 16 vCPUs (AMD EPYC), summing to 72 s.", "PBEsol+U DFPT permittivity and Born charges with their ground state (18 atoms, 36 k-points, spin-polarised): 2.0 min on 16 vCPUs (AMD EPYC).", "PBEsol+U DFPT permittivity and Born charges with their ground state (18 atoms, 72 k-points, further k-points of its own for the field's response, spin-polarised): 92 s on 16 vCPUs (AMD EPYC).", "PBEsol+U relaxation (18 atoms, 54 k-points, spin-polarised, 7 steps): 22 s on 16 vCPUs (AMD EPYC).", "PBEsol+U single point with band energies, 3 runs (18 atoms, 200 k-points, spin-polarised): from 28 s (bands at 59 k-points) to 44 s (bands at 40 k-points) on 16 vCPUs (AMD EPYC), summing to 1.9 min.", "PBEsol+U DFPT Γ-point phonons, permittivity and Born charges with their ground state (18 atoms, 72 k-points, further k-points of its own for the field's response, spin-polarised): 3.9 min on 16 vCPUs (AMD EPYC).", "Together these used 39 vCPU-hours."]}}